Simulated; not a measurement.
{"formula": "MnRhZn2", "space_group": "Fm-3m", "property": "Bader charges", "method": {"name": "r²SCAN, with Bader's analysis of the density", "program": "our DFT code", "known_error": "In our tests on over 100 crystals, our DFT code's and VASP's mean charges of an element differed by 0.01 e in the median, and by about 0.3 e at most, in perchlorates, where our DFT code's match a calculation with all the electrons."}, "notes": ["A Bader charge is not an oxidation state: in a salt it's usually smaller, and in an alloy it also counts how the atoms share the space.", "Our own script averages the atoms' charges, and gives any maximum of the density on a bond between two like atoms of a non-metal or metalloid to those atoms.", "Electrons between the atoms, as in an electride, count as an atom's unless the density has a maximum there.", "The remaining notes are on the crystal's structure and ground state.", "r²SCAN can give a metal moments that are too large, or that the real one lacks, and can choose the wrong order."], "caution": "The crystal's structure or ground state is in some doubt; see the notes after the results.", "values": {"mean_charges_e": {"Mn": 0.65, "Rh": -0.91, "Zn": 0.13}, "mean_basin_volumes_Å3": {"Mn": 11.7, "Rh": 18.3, "Zn": 12.2}}, "structure": {"cell": {"a": 6.016}, "sites": [["Mn", "4a", 0, 0, 0], ["Rh", "4b", 0.5, 0.5, 0.5], ["Zn", "8c", 0.25, 0.25, 0.25]], "relaxed_in": "r²SCAN", "starting_structure": "a calculated one from the Open Quantum Materials Database"}, "ground_state": {"method": "r²SCAN", "program": "our DFT code", "energy_above_hull_meV_per_atom": 0, "magnetic_order": "antiferromagnetic"}, "notes_on_the_results": {"notes": ["The remaining notes are on the crystal's structure and ground state.", "In its magnetic order, a distortion strains the crystal by up to 0.3%, which is averaged out in the structure that is given."]}, "run_times": {"this_property": ["Our DFT code, r²SCAN single point with Bader charges (8 atoms, 864 k-points, spin-polarised): 49 s on 4 vCPUs (AMD EPYC)."]}}